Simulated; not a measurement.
{"formula": "Sr2Zn5Ga", "space_group": "Cmcm", "property": "orbital make-up of the electronic states", "method": {"name": "r²SCAN, with Löwdin's projections of the states", "program": "our DFT code", "known_error": "In our tests on 61 crystals, our DFT code and VASP agreed within 0.05 eV on a centre and 1 point on a share nine times in ten, but another choice of orbitals often changes a share by 10 to 60% of itself, and typically moves a centre by 0.1 eV, or by 0.3 for an early metal's d and 0.7 for a metal's p."}, "notes": ["Our DFT code projects the states on free atoms' orbitals, made orthogonal by Löwdin's method, and our own script averages over energy, so counts and shares are approximate.", "A shell's centre is the mean energy of the middle 80% of its filled states, over all its element's atoms, and its marks are the means around their 10% and 90% points. Its count includes its share of the bonds, so a formally empty shell has one too.", "In our tests against measurement (in arXiv:1505.05245 and arXiv:2007.11150), r²SCAN put the d states of Zn and Cd 1.6 to 3.2 eV too high.", "Energies are from the Fermi level, and states are counted down to −17 eV. A shell may have gaps between its marks, so its centre is a mean and needn't be a level. Weight in a distant band can pull a mark far out, and the centre too.", "Densities of states are of both spins, and are converged to about 5%, except beside narrow peaks and in dips. Those at the Fermi level are averaged over about 0.1 eV, so beside a steep edge they take in its tail.", "The empty d shell of Sr is projected on for the shares, and not for the counts.", "The d shell of Sr is wide enough to take in part of the neighbours' states, so its weight at the Fermi level can be too high."], "caution": "Some of these results are doubtful; see the notes after them.", "structure": {"cell": {"a": 4.543, "b": 16.614, "c": 9.126}, "sites": [["Sr", "4a", 0, 0, 0], ["Sr", "4c", 0, 0.2063, 0.25], ["Zn", "4c", 0, 0.4049, 0.25], ["Zn", "8f", 0, 0.1821, 0.6097], ["Zn", "8f", 0, 0.3485, 0.5151], ["Ga", "4c", 0, 0.5628, 0.25]], "relaxed_in": "r²SCAN", "starting_structure": "a calculated one from the Alexandria database"}, "values": {"filled_shells": {"Zn 3d": {"electrons_per_atom": 10.0, "centre_eV": -7.35, "lower_mark_eV": -7.8, "upper_mark_eV": -7.0}, "Ga 4s": {"electrons_per_atom": 1.7, "centre_eV": -6.0, "lower_mark_eV": -7.8, "upper_mark_eV": -2.5}, "Ga 4p": {"electrons_per_atom": 3.3, "centre_eV": -1.59, "lower_mark_eV": -4.5, "upper_mark_eV": -0.3}}, "states_at_the_fermi_level_per_eV_per_atom": 0.56, "mean_states_per_eV_per_atom_in_ranges_from_the_fermi_level": {"−1.5 to 0 eV": 0.47, "−0.3 to 0 eV": 0.6, "0 to 0.3 eV": 0.59, "0 to 1.5 eV": 0.37}, "shares_at_the_fermi_level_percent": {"Sr 4d": 39, "Ga 4p": 20, "Zn 3d": 1, "Ga 4s": 1, "the rest": 40}, "states_at_the_fermi_level_per_eV_per_atom_of_its_element": {"Sr 4d": 0.87, "Zn 3d": 0.008, "Ga 4s": 0.027, "Ga 4p": 0.87}}, "ground_state": {"method": "r²SCAN", "program": "our DFT code", "energy_above_hull_meV_per_atom": 44, "magnetic_order": "none"}, "notes_on_the_results": {"notes": ["Within 1.5 eV of the Fermi level the density of states, per eV and atom and averaged over about 0.1 eV, is highest (0.62) at −0.25 eV. It stays above half of that from −1.38 to +0.68 eV. Within 1.5 eV of the Fermi level it is lowest (0.22) at the upper end of that range.", "The rest of the states lies in shells that aren't named, such as most elements' outer s, or in no orbital, as between the atoms. At the Fermi level it is so large that the named shells are a poor description. Most metals' empty p shells aren't projected on, so their neighbours' counts and shares take in part of that weight."]}, "run_times": {"this_property": ["Our DFT code, r²SCAN single point with density of states, 2 runs (16 atoms, 256 k-points, 1,800-point k-mesh for the density of states): 96 s to 1.8 min each on 16 vCPUs (AMD EPYC).", "Of these, the runs added for the analysis of the shells (methods run: r²SCAN) used 26 vCPU-minutes.", "Of these, the runs added for the analysis of the Fermi level (methods run: r²SCAN) used 29 vCPU-minutes.", "A calculation may also rest on runs that weren't added for it."]}}